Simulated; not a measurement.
{"material": "amorphous SiO₂/largely crystalline HfO₂ with an oxide layer of 50% Ga and 50% Gd", "family": "dipole layers between amorphous silica and largely crystalline hafnia", "design": {"dopant": "Ga", "codopant": "Gd", "share": 50}, "added_cations_1e14_per_cm2": {"Ga": 3.63, "Gd": 3.63}, "method": "Learned potentials made this structure. NEP89 quenched the two films, and PET-MAD relaxed them, and then, with every mass set to 25 u, melted the middle of the stack at 5000 K, held it at 3200 K for 4.5 ps, cooled it to 1400 K in 9 ps and then to 100 K, and relaxed it. r²SCAN in VASP at 420 eV (PAW, Γ point, dipole correction) then relaxed it for up to 12 steps, towards 0.12 eV/Å. Atoms tagged 0 stayed where the potentials put them, and those tagged 2 moved as one body. A threshold shift is the vacuum step of a blank, which is the same stack with a layer of HfO₂, less this stack's. The learned potential is poor for open 4f shells, so it melted Y in place of Gd, and only the DFT relaxation tells the two apart. There Gd is trivalent, with its 4f electrons held in the core, so their levels are left out of the gap. Our DFT code has no PAW file of Eu, Gd or Yb with 4f in the core, so VASP calculated these cells. The undoped ones are our DFT code's.", "check_against_measurements": "This method missed its check: for six elements, differences between mean shifts were 0.32 V off, where 0.25 was allowed and predicting no change gives 0.44. That supports a large change's direction, and not its size. The other quantities are unchecked. No measured shift was compared for Ga. Measured with Gd alone, in other stacks: about −0.35 V from a cap of unknown dose, though +0.11 V without the gate's silicon overlayer (Caraveo-Frescas et al., Applied Physics Letters, 2012).", "limits": "There is no silicon channel, gate metal or fixed charge, and the layer was put at the interface by hand. The potentials have no explicit long-range electrostatics. PET-MAD's energies favour large dipoles more than r²SCAN's do, so it probably exaggerates differences between layers. The slab's free faces can set its gap. The melt's height is fixed by an assumed volume for each oxide, which the added thickness mostly repeats.", "note": "This is one small glass. Its step scatters from glass to glass by 0.6 to 1.2 V, depending on the layer, so only the mean of many is a prediction. A state's shares are of its weight inside VASP's PAW spheres, and another division would give other shares.", "zero_of_the_shifts": "The blank only adds HfO₂ to HfO₂, which should shift nothing, yet its vacuum step lies 0.26 ± 0.05 V from that of the stack with no layer, for an unknown cause. So the zero of these shifts is unsure by about that much, and those from the blank were mostly more negative than the measured ones. This layer's mean shift is negative from the blank and positive from the stack with no layer, so the calculation doesn't show which way it moves a threshold.", "threshold_shift_of_all_cells_V": {"mean": -0.247, "standard_error": 0.072, "cells": 127, "mean_from_the_stack_with_no_layer": 0.017}, "r2SCAN": {"vacuum_step_hafnia_less_silica_eV": -1.625, "slab_gap_eV": 4.125, "highest_filled_state_shares": {"O": 0.91, "Si": 0.0, "Hf": 0.08, "Gd": 0.01, "Ga": 0.0}, "lowest_empty_state_shares": {"O": 0.29, "Si": 0.02, "Hf": 0.38, "Gd": 0.09, "Ga": 0.22}, "threshold_shift_V": -0.319, "largest_force_left_eV_per_angstrom": 0.042, "dopants": {"Ga": {"effective_coordination_number": 4.14, "oxygen_bond_angstrom": 1.893, "share_of_its_oxygens_on_Si": 0.27, "share_of_its_oxygens_on_Hf": 0.6}, "Gd": {"effective_coordination_number": 5.12, "oxygen_bond_angstrom": 2.286, "share_of_its_oxygens_on_Si": 0.56, "share_of_its_oxygens_on_Hf": 0.31}}, "Si_O_Si_bridges": 43, "oxygens_on_one_Si": 10, "O_O_bonds": 0}, "structure_from_the_learned_potentials": {"cell_angstrom": [10.5, 10.5, 29.0], "elements": "O O O O O Si Si O Si Si Si Si O O O O O O Si O O O Si O Si Si O Si Si O O O O O O Si O O O O Si O O O O Si Si Si O O O Si Si Si O O O O O O O Si O O O Si O O Si Si O O Hf Hf O Hf Hf O Hf O O O O O Hf O O O O Hf O O Hf Hf Hf Hf Hf O Hf O O Hf Hf O O O O O O O O Hf O O Hf O Hf O O O O O Hf O O Hf O O O O O Hf O O O O Hf O Hf O O O Hf O Gd O O O Gd O O Ga Ga Ga O Gd O O Gd O O Ga O O", "tags": "11100010101011010011110001001100010111001110101101010011110111000111000021212112221112111112212111112221211122222222222121111112212221112112122211111111111111111111", "positions_angstrom": [[8.058, 0.205, 10.659], [1.39, 7.753, 9.875], [9.907, 7.993, 15.002], [3.056, 2.138, 5.386], [9.836, 2.84, 7.679], [6.588, 8.017, 8.635], [9.747, 7.799, 11.494], [6.633, 6.939, 7.431], [2.84, 8.27, 9.458], [5.746, 5.693, 6.943], [5.739, 3.892, 11.248], [9.728, 3.36, 6.124], [9.676, 8.897, 10.31], [0.18, 2.343, 14.969], [7.892, 8.933, 8.481], [3.315, 1.084, 10.484], [4.562, 0.267, 6.553], [6.863, 2.815, 7.619], [6.856, 6.662, 11.507], [1.954, 2.989, 11.732], [8.138, 4.367, 13.941], [6.464, 7.48, 10.161], [1.737, 2.535, 6.22], [1.404, 1.349, 7.296], [3.181, 6.99, 6.799], [0.926, 6.207, 10.044], [0.522, 5.616, 8.628], [4.098, 9.515, 7.42], [8.146, 0.455, 12.298], [3.899, 10.344, 12.891], [2.936, 9.624, 8.571], [5.341, 8.984, 8.309], [10.031, 4.957, 6.249], [1.51, 0.226, 11.724], [1.696, 6.51, 6.398], [1.798, 1.628, 10.883], [3.503, 8.797, 10.872], [8.701, 0.261, 16.197], [3.284, 7.019, 8.433], [5.412, 4.876, 8.305], [1.188, 1.196, 15.446], [0.644, 1.771, 9.752], [6.853, 5.095, 11.098], [1.871, 3.975, 6.988], [4.245, 4.426, 11.313], [6.883, 3.196, 6.024], [10.394, 9.224, 13.933], [2.734, 4.416, 11.902], [3.531, 8.483, 6.297], [2.791, 4.973, 13.388], [0.426, 2.668, 5.264], [3.122, 10.294, 11.534], [5.512, 3.273, 8.419], [0.095, 1.511, 8.251], [10.087, 6.328, 10.924], [8.252, 7.379, 12.142], [2.022, 5.392, 10.831], [0.288, 8.226, 12.668], [6.562, 4.777, 5.894], [6.065, 3.163, 12.652], [8.416, 2.059, 12.432], [8.792, 9.918, 9.399], [9.449, 0.382, 8.153], [4.343, 6.039, 6.219], [8.344, 2.953, 5.416], [7.477, 2.97, 13.418], [5.784, 2.904, 9.962], [5.957, 6.864, 12.832], [0.892, 5.282, 7.089], [4.426, 1.811, 6.177], [4.299, 2.592, 7.6], [5.72, 2.302, 5.329], [7.324, 1.779, 23.306], [0.44, 2.977, 19.664], [2.071, 0.636, 23.726], [0.263, 8.046, 19.616], [3.823, 1.786, 23.306], [5.567, 9.408, 20.089], [9.316, 0.109, 18.036], [2.068, 5.89, 23.734], [0.32, 3.039, 21.727], [9.071, 8.329, 23.675], [3.754, 9.306, 18.11], [6.439, 8.705, 17.837], [3.837, 2.757, 19.604], [5.576, 0.636, 23.729], [4.138, 6.449, 17.889], [7.683, 3.683, 17.813], [4.96, 3.737, 16.076], [7.373, 2.581, 19.536], [0.16, 6.735, 17.978], [0.318, 5.565, 21.919], [3.819, 7.04, 23.303], [2.166, 0.048, 18.399], [9.072, 9.697, 22.197], [5.591, 4.939, 17.75], [7.156, 7.814, 19.631], [5.708, 4.037, 19.688], [9.036, 5.403, 18.432], [9.058, 6.841, 19.894], [9.069, 5.888, 23.736], [0.32, 1.782, 23.306], [5.572, 9.7, 22.201], [5.513, 1.59, 19.818], [5.571, 5.892, 23.733], [2.115, 6.914, 19.63], [3.846, 1.381, 17.935], [2.089, 4.234, 20.107], [7.323, 0.314, 21.908], [5.57, 3.078, 23.681], [9.072, 3.074, 23.689], [2.07, 9.703, 22.197], [2.068, 8.331, 23.669], [0.32, 8.291, 21.716], [7.322, 7.036, 23.306], [0.32, 0.318, 21.911], [9.07, 4.446, 22.214], [7.33, 3.037, 21.727], [5.567, 8.332, 23.675], [2.029, 9.433, 20.111], [3.822, 8.292, 21.717], [9.215, 5.561, 16.165], [2.145, 5.462, 18.229], [0.365, 4.168, 18.059], [3.596, 4.044, 18.114], [5.509, 0.076, 18.345], [6.894, 8.687, 15.064], [7.326, 8.286, 21.719], [3.82, 5.564, 21.92], [5.573, 0.546, 16.181], [3.824, 0.318, 21.913], [5.571, 4.452, 22.211], [2.073, 3.077, 23.681], [7.378, 0.824, 18.443], [9.06, 4.1, 20.072], [2.756, 1.555, 15.307], [0.319, 7.038, 23.303], [5.522, 6.85, 20.141], [3.936, 7.894, 19.615], [9.07, 0.631, 23.727], [9.002, 9.376, 19.798], [7.323, 5.564, 21.919], [2.068, 4.45, 22.21], [3.823, 3.039, 21.724], [9.021, 3.27, 15.836], [9.484, 1.702, 19.233], [6.115, 6.084, 15.94], [2.01, 1.65, 19.672], [3.825, 5.667, 15.075], [1.892, 5.932, 16.191], [0.472, 9.337, 18.091], [4.319, 1.988, 16.109], [5.69, 7.906, 16.345], [0.225, 6.701, 16.085], [7.205, 6.2, 18.298], [7.844, 6.563, 14.577], [6.822, 0.038, 13.165], [0.857, 1.02, 17.091], [5.24, 8.874, 13.492], [4.254, 7.853, 15.17], [9.265, 10.121, 13.165], [7.166, 0.225, 15.174], [0.911, 10.203, 14.712], [7.37, 2.152, 14.823]]}, "structure_after_r2SCAN": {"cell_angstrom": [10.5, 10.5, 29.0], "elements": "O O O O O Si Si O Si Si Si Si O O O O O O Si O O O Si O Si Si O Si Si O O O O O O Si O O O O Si O O O O Si Si Si O O O Si Si Si O O O O O O O Si O O O Si O O Si Si O O Hf Hf O Hf Hf O Hf O O O O O Hf O O O O Hf O O Hf Hf Hf Hf Hf O Hf O O Hf Hf O O O O O O O O Hf O O Hf O Hf O O O O O Hf O O Hf O O O O O Hf O O O O Hf O Hf O O O Hf O Gd O O O Gd O O Ga Ga Ga O Gd O O Gd O O Ga O O", "tags": "11100010101011010011110001001100010111001110101101010011110111000111000021212112221112111112212111112221211122222222222121111112212221112112122211111111111111111111", "positions_angstrom": [[7.984, 0.218, 10.595], [1.347, 7.802, 9.824], [9.706, 7.975, 14.948], [3.056, 2.138, 5.386], [9.836, 2.84, 7.679], [6.588, 8.017, 8.635], [9.664, 7.806, 11.483], [6.633, 6.939, 7.431], [2.825, 8.272, 9.454], [5.746, 5.693, 6.943], [5.673, 3.877, 11.21], [9.728, 3.36, 6.124], [9.634, 8.928, 10.325], [0.02, 2.292, 14.799], [7.892, 8.933, 8.481], [3.245, 1.091, 10.453], [4.562, 0.267, 6.553], [6.863, 2.815, 7.619], [6.805, 6.597, 11.457], [1.913, 3.035, 11.657], [8.011, 4.321, 13.9], [6.42, 7.456, 10.14], [1.737, 2.535, 6.22], [1.404, 1.349, 7.296], [3.181, 6.99, 6.799], [0.882, 6.261, 10.023], [0.522, 5.616, 8.628], [4.098, 9.515, 7.42], [8.027, 0.448, 12.231], [3.802, 10.433, 12.888], [2.936, 9.624, 8.571], [5.341, 8.984, 8.309], [10.031, 4.957, 6.249], [1.434, 0.26, 11.715], [1.696, 6.51, 6.398], [1.74, 1.653, 10.868], [3.454, 8.811, 10.897], [8.537, 0.182, 16.077], [3.284, 7.019, 8.433], [5.412, 4.876, 8.305], [1.006, 1.174, 15.361], [0.59, 1.789, 9.751], [6.832, 5.036, 11.035], [1.871, 3.975, 6.988], [4.194, 4.458, 11.205], [6.883, 3.196, 6.024], [10.232, 9.202, 13.907], [2.697, 4.451, 11.825], [3.531, 8.483, 6.297], [2.723, 4.972, 13.315], [0.426, 2.668, 5.264], [3.041, 10.33, 11.526], [5.512, 3.273, 8.419], [0.095, 1.511, 8.251], [10.028, 6.361, 10.871], [8.173, 7.346, 12.102], [1.992, 5.484, 10.817], [0.201, 8.211, 12.666], [6.562, 4.777, 5.894], [5.918, 3.162, 12.634], [8.277, 2.049, 12.381], [8.773, 9.937, 9.381], [9.449, 0.382, 8.153], [4.343, 6.039, 6.219], [8.344, 2.953, 5.416], [7.336, 2.938, 13.379], [5.746, 2.859, 9.953], [5.872, 6.754, 12.76], [0.892, 5.282, 7.089], [4.426, 1.811, 6.177], [4.299, 2.592, 7.6], [5.72, 2.302, 5.329], [7.118, 1.703, 23.132], [0.236, 2.903, 19.498], [1.865, 0.559, 23.552], [0.07, 7.999, 19.465], [3.617, 1.71, 23.132], [5.362, 9.346, 19.934], [9.12, 0.059, 17.915], [1.862, 5.813, 23.56], [0.114, 2.963, 21.553], [8.865, 8.253, 23.501], [3.561, 9.259, 17.963], [6.275, 8.673, 17.712], [3.636, 2.693, 19.452], [5.369, 0.559, 23.555], [3.895, 6.39, 17.75], [7.45, 3.65, 17.726], [4.844, 3.688, 16.02], [7.175, 2.516, 19.399], [-0.022, 6.664, 17.889], [0.112, 5.488, 21.745], [3.612, 6.963, 23.13], [1.968, -0.004, 18.246], [8.865, 9.62, 22.023], [5.411, 4.897, 17.672], [6.957, 7.754, 19.489], [5.482, 3.98, 19.587], [8.834, 5.358, 18.332], [8.866, 6.803, 19.76], [8.862, 5.811, 23.562], [0.114, 1.706, 23.133], [5.366, 9.624, 22.027], [5.317, 1.542, 19.665], [5.364, 5.815, 23.559], [1.914, 6.869, 19.494], [3.654, 1.32, 17.821], [1.854, 4.178, 19.94], [7.117, 0.238, 21.734], [5.364, 3.001, 23.507], [8.866, 2.998, 23.515], [1.864, 9.627, 22.023], [1.861, 8.254, 23.496], [0.114, 8.214, 21.543], [7.115, 6.96, 23.132], [0.114, 0.241, 21.737], [8.864, 4.37, 22.04], [7.124, 2.961, 21.554], [5.361, 8.255, 23.502], [1.833, 9.384, 19.943], [3.615, 8.215, 21.543], [9.008, 5.538, 16.106], [1.942, 5.402, 18.121], [0.127, 4.089, 17.894], [3.388, 3.992, 17.986], [5.323, 0.032, 18.216], [6.71, 8.671, 14.939], [7.119, 8.21, 21.545], [3.614, 5.487, 21.746], [5.391, 0.484, 16.076], [3.618, 0.241, 21.739], [5.365, 4.375, 22.037], [1.866, 3.0, 23.507], [7.188, 0.769, 18.309], [8.873, 4.045, 19.933], [2.573, 1.532, 15.268], [0.113, 6.962, 23.129], [5.31, 6.792, 19.954], [3.73, 7.838, 19.451], [8.863, 0.554, 23.553], [8.812, 9.325, 19.654], [7.117, 5.487, 21.746], [1.862, 4.374, 22.036], [3.616, 2.963, 21.55], [8.905, 3.218, 15.795], [9.261, 1.653, 19.108], [5.918, 6.072, 15.881], [1.804, 1.593, 19.51], [3.66, 5.645, 15.061], [1.674, 5.872, 16.093], [0.278, 9.287, 17.94], [4.166, 1.952, 16.016], [5.495, 7.913, 16.221], [0.025, 6.664, 16.002], [7.016, 6.149, 18.193], [7.66, 6.52, 14.511], [6.684, 0.009, 13.047], [0.62, 1.027, 17.006], [5.082, 8.819, 13.315], [4.073, 7.852, 15.031], [9.137, 10.096, 13.092], [6.99, 0.174, 15.065], [0.763, 10.158, 14.686], [7.214, 2.099, 14.767]]}, "run_times": ["melt and quench of 2 cells with the learned potential PET-MAD, 64 runs (164 atoms): 2,057 to 6,006 s each on 4 vCPUs (AMD EPYC, Intel Xeon).", "r²SCAN relaxation in VASP, 128 runs (164 atoms): 803 to 10,857 s each on 16 vCPUs (AMD EPYC, Intel Xeon).", "HSE06 single point in VASP, 4 runs (164 atoms): 1,574 to 2,315 s each on 16 vCPUs (AMD EPYC, Intel Xeon)."]}